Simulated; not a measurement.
{"formula": "LiEuAsS3", "space_group": "P2_1/c", "property": "infrared spectrum", "method": {"name": "PBEsol+U (U = 8.8 eV on Eu), from the harmonic vibrations at Γ and the Born charges", "program": "our DFT code", "known_error": "In our tests of r²SCAN on 200 measured infrared and Raman lines of 41 crystals, half of the frequencies were within 1.6% and nine in ten within 7%, soft ones worst, but no intensity was compared with a measurement; none of those tests was on a magnet or was in PBEsol+U."}, "notes": ["By symmetry, the optical modes are 18Ag + 18Bg, seen in Raman spectra alone; and 17Au + 16Bu, seen in infrared spectra alone.", "Only a few kinds of bond are examined in naming a mode's motion, so it may also stretch others.", "The lines are at their harmonic, transverse frequencies. Stability away from Γ wasn't calculated. Intensities are areas, averaged over directions and for a mole of the formula as it's written. A relative one has the largest as 100, and is null where symmetry forbids the line. Brackets give the direction of the field that is absorbed. Only the main shares of the kinetic energy are given.", "HSE06, or a U, can also open a gap in a crystal that is really a metal, and an insulator's response then doesn't apply to it.", "The remaining notes are on the crystal's structure and ground state.", "r²SCAN can make the volume of a compound of divalent Eu 5% too small.", "r²SCAN can choose the wrong magnetic order in a metal."], "caution": "Some of these results are doubtful; see the notes after them.", "structure": {"cell": {"a": 5.705, "b": 13.14, "c": 7.166, "beta": 104.78}, "sites": [["Li", "4e", 0.2113, 0.2069, 0.4304], ["Eu", "4e", 0.1718, 0.5803, 0.7657], ["As", "4e", 0.3766, 0.5966, 0.3346], ["S", "4e", 0.2149, 0.1275, 0.116], ["S", "4e", 0.2428, 0.7148, 0.106], ["S", "4e", 0.3019, 0.045, 0.6433]], "relaxed_in": "r²SCAN", "starting_structure": "a measured one from the Crystallography Open Database"}, "values": {"infrared_active_lines": 33, "strongest_line_cm-1": 307, "its_intensity_km_per_mol": 428, "total_intensity_km_per_mol": 2224, "highest_polar_longitudinal_frequency_cm-1": 393, "lines": [{"frequency_cm-1": 38, "symmetry": "Au (∥ b)", "relative_intensity": 0, "raman_active": false, "kinetic_energy": "Eu 64%, S 20%"}, {"frequency_cm-1": 54, "symmetry": "Au (∥ b)", "relative_intensity": 0, "raman_active": false, "kinetic_energy": "Eu 66%, S 19%"}, {"frequency_cm-1": 58, "symmetry": "Ag", "relative_intensity": null, "raman_active": true, "kinetic_energy": "Eu 61%, As 22%, S 16%"}, {"frequency_cm-1": 61, "symmetry": "Bg", "relative_intensity": null, "raman_active": true, "kinetic_energy": "Eu 78%"}, {"frequency_cm-1": 63, "symmetry": "Ag", "relative_intensity": null, "raman_active": true, "kinetic_energy": "Eu 80%"}, {"frequency_cm-1": 65, "symmetry": "Bg", "relative_intensity": null, "raman_active": true, "kinetic_energy": "Eu 66%, S 20%"}, {"frequency_cm-1": 69, "symmetry": "Ag", "relative_intensity": null, "raman_active": true, "kinetic_energy": "S 41%, As 40%, Eu 15%", "motion": "shifts AsS₃ groups"}, {"frequency_cm-1": 72, "symmetry": "Bu (⊥ b)", "relative_intensity": 5, "raman_active": false, "kinetic_energy": "Eu 40%, S 34%, As 24%"}, {"frequency_cm-1": 75, "symmetry": "Bg", "relative_intensity": null, "raman_active": true, "kinetic_energy": "Eu 82%"}, {"frequency_cm-1": 77, "symmetry": "Ag", "relative_intensity": null, "raman_active": true, "kinetic_energy": "Eu 60%, As 27%"}, {"frequency_cm-1": 80, "symmetry": "Au (∥ b)", "relative_intensity": 2, "raman_active": false, "kinetic_energy": "S 43%, As 33%, Eu 23%"}, {"frequency_cm-1": 81, "symmetry": "Bg", "relative_intensity": null, "raman_active": true, "kinetic_energy": "As 53%, S 34%", "motion": "shifts AsS₃ groups"}, {"frequency_cm-1": 81, "symmetry": "Bu (⊥ b)", "relative_intensity": 2, "raman_active": false, "kinetic_energy": "Eu 73%, S 17%"}, {"frequency_cm-1": 93, "symmetry": "Bg", "relative_intensity": null, "raman_active": true, "kinetic_energy": "As 48%, S 32%, Eu 18%", "motion": "shifts AsS₃ groups"}, {"frequency_cm-1": 94, "symmetry": "Bu (⊥ b)", "relative_intensity": 8, "raman_active": false, "kinetic_energy": "Eu 42%, As 35%, S 22%"}, {"frequency_cm-1": 99, "symmetry": "Ag", "relative_intensity": null, "raman_active": true, "kinetic_energy": "As 46%, S 32%, Eu 20%"}, {"frequency_cm-1": 99, "symmetry": "Au (∥ b)", "relative_intensity": 1, "raman_active": false, "kinetic_energy": "As 39%, Eu 32%, S 26%"}, {"frequency_cm-1": 107, "symmetry": "Bu (⊥ b)", "relative_intensity": 3, "raman_active": false, "kinetic_energy": "As 48%, S 25%, Eu 24%"}, {"frequency_cm-1": 108, "symmetry": "Ag", "relative_intensity": null, "raman_active": true, "kinetic_energy": "Eu 42%, As 36%, S 20%"}, {"frequency_cm-1": 112, "symmetry": "Au (∥ b)", "relative_intensity": 0, "raman_active": false, "kinetic_energy": "As 40%, Eu 34%, S 24%", "motion": "shifts AsS₃ groups"}, {"frequency_cm-1": 115, "symmetry": "Bg", "relative_intensity": null, "raman_active": true, "kinetic_energy": "As 48%, S 37%"}, {"frequency_cm-1": 130, "symmetry": "Ag", "relative_intensity": null, "raman_active": true, "kinetic_energy": "S 82%", "motion": "turns AsS₃ groups"}, {"frequency_cm-1": 130, "symmetry": "Au (∥ b)", "relative_intensity": 0, "raman_active": false, "kinetic_energy": "S 70%, As 23%", "motion": "turns AsS₃ groups"}, {"frequency_cm-1": 131, "symmetry": "Bg", "relative_intensity": null, "raman_active": true, "kinetic_energy": "S 66%, As 22%"}, {"frequency_cm-1": 134, "symmetry": "Bu (⊥ b)", "relative_intensity": 6, "raman_active": false, "kinetic_energy": "S 79%, As 16%", "motion": "turns AsS₃ groups"}, {"frequency_cm-1": 148, "symmetry": "Au (∥ b)", "relative_intensity": 8, "raman_active": false, "kinetic_energy": "S 84%", "motion": "turns AsS₃ groups"}, {"frequency_cm-1": 150, "symmetry": "Bu (⊥ b)", "relative_intensity": 8, "raman_active": false, "kinetic_energy": "S 93%", "motion": "turns AsS₃ groups"}, {"frequency_cm-1": 159, "symmetry": "Bg", "relative_intensity": null, "raman_active": true, "kinetic_energy": "S 90%", "motion": "turns AsS₃ groups"}, {"frequency_cm-1": 159, "symmetry": "Ag", "relative_intensity": null, "raman_active": true, "kinetic_energy": "S 96%", "motion": "turns AsS₃ groups"}, {"frequency_cm-1": 171, "symmetry": "Ag", "relative_intensity": null, "raman_active": true, "kinetic_energy": "S 64%, Li 17%", "motion": "stretches Eu–S"}, {"frequency_cm-1": 179, "symmetry": "Bg", "relative_intensity": null, "raman_active": true, "kinetic_energy": "S 71%, Li 23%", "motion": "stretches Eu–S"}, {"frequency_cm-1": 180, "symmetry": "Bu (⊥ b)", "relative_intensity": 18, "raman_active": false, "kinetic_energy": "S 59%, Li 20%", "motion": "stretches Eu–S"}, {"frequency_cm-1": 181, "symmetry": "Au (∥ b)", "relative_intensity": 10, "raman_active": false, "kinetic_energy": "S 48%, Li 42%"}, {"frequency_cm-1": 186, "symmetry": "Bu (⊥ b)", "relative_intensity": 35, "raman_active": false, "kinetic_energy": "Li 68%, S 29%"}, {"frequency_cm-1": 189, "symmetry": "Bg", "relative_intensity": null, "raman_active": true, "kinetic_energy": "Li 49%, S 46%"}, {"frequency_cm-1": 190, "symmetry": "Ag", "relative_intensity": null, "raman_active": true, "kinetic_energy": "Li 75%, S 20%"}, {"frequency_cm-1": 192, "symmetry": "Au (∥ b)", "relative_intensity": 0, "raman_active": false, "kinetic_energy": "S 65%, Li 29%", "motion": "stretches Eu–S"}, {"frequency_cm-1": 206, "symmetry": "Bu (⊥ b)", "relative_intensity": 14, "raman_active": false, "kinetic_energy": "S 73%", "motion": "bends AsS₃ groups"}, {"frequency_cm-1": 206, "symmetry": "Ag", "relative_intensity": null, "raman_active": true, "kinetic_energy": "S 71%, Li 21%", "motion": "bends AsS₃ groups"}, {"frequency_cm-1": 207, "symmetry": "Bg", "relative_intensity": null, "raman_active": true, "kinetic_energy": "S 58%, Li 33%"}, {"frequency_cm-1": 209, "symmetry": "Au (∥ b)", "relative_intensity": 2, "raman_active": false, "kinetic_energy": "S 61%, Li 26%", "motion": "stretches Eu–S"}, {"frequency_cm-1": 218, "symmetry": "Bu (⊥ b)", "relative_intensity": 9, "raman_active": false, "kinetic_energy": "S 81%", "motion": "bends AsS₃ groups"}, {"frequency_cm-1": 224, "symmetry": "Ag", "relative_intensity": null, "raman_active": true, "kinetic_energy": "S 68%, Li 28%", "motion": "stretches Eu–S"}, {"frequency_cm-1": 225, "symmetry": "Au (∥ b)", "relative_intensity": 0, "raman_active": false, "kinetic_energy": "S 79%", "motion": "bends AsS₃ groups"}, {"frequency_cm-1": 227, "symmetry": "Bg", "relative_intensity": null, "raman_active": true, "kinetic_energy": "S 65%, Li 29%", "motion": "stretches Eu–S"}, {"frequency_cm-1": 234, "symmetry": "Bu (⊥ b)", "relative_intensity": 9, "raman_active": false, "kinetic_energy": "S 73%", "motion": "bends AsS₃ groups"}, {"frequency_cm-1": 235, "symmetry": "Au (∥ b)", "relative_intensity": 4, "raman_active": false, "kinetic_energy": "S 80%", "motion": "bends AsS₃ groups"}, {"frequency_cm-1": 241, "symmetry": "Ag", "relative_intensity": null, "raman_active": true, "kinetic_energy": "S 77%, Li 16%", "motion": "stretches Eu–S"}, {"frequency_cm-1": 242, "symmetry": "Bg", "relative_intensity": null, "raman_active": true, "kinetic_energy": "S 85%", "motion": "stretches Eu–S"}, {"frequency_cm-1": 244, "symmetry": "Bu (⊥ b)", "relative_intensity": 29, "raman_active": false, "kinetic_energy": "Li 74%, S 23%"}, {"frequency_cm-1": 246, "symmetry": "Ag", "relative_intensity": null, "raman_active": true, "kinetic_energy": "S 51%, Li 43%", "motion": "stretches Eu–S"}, {"frequency_cm-1": 252, "symmetry": "Au (∥ b)", "relative_intensity": 87, "raman_active": false, "kinetic_energy": "Li 78%, S 20%"}, {"frequency_cm-1": 266, "symmetry": "Bg", "relative_intensity": null, "raman_active": true, "kinetic_energy": "S 50%, Li 45%"}, {"frequency_cm-1": 305, "symmetry": "Ag", "relative_intensity": null, "raman_active": true, "kinetic_energy": "S 68%, As 31%", "motion": "stretches As–S antisymmetrically"}, {"frequency_cm-1": 306, "symmetry": "Au (∥ b)", "relative_intensity": 21, "raman_active": false, "kinetic_energy": "S 64%, As 25%", "motion": "stretches As–S antisymmetrically"}, {"frequency_cm-1": 307, "symmetry": "Bu (⊥ b)", "relative_intensity": 100, "raman_active": false, "kinetic_energy": "S 68%, As 32%", "motion": "stretches As–S antisymmetrically"}, {"frequency_cm-1": 313, "symmetry": "Bg", "relative_intensity": null, "raman_active": true, "kinetic_energy": "S 70%, As 23%", "motion": "stretches As–S antisymmetrically"}, {"frequency_cm-1": 322, "symmetry": "Au (∥ b)", "relative_intensity": 40, "raman_active": false, "kinetic_energy": "S 74%, As 24%", "motion": "stretches As–S"}, {"frequency_cm-1": 324, "symmetry": "Ag", "relative_intensity": null, "raman_active": true, "kinetic_energy": "S 71%, As 27%", "motion": "stretches As–S antisymmetrically"}, {"frequency_cm-1": 326, "symmetry": "Bg", "relative_intensity": null, "raman_active": true, "kinetic_energy": "S 63%, As 25%", "motion": "stretches As–S antisymmetrically"}, {"frequency_cm-1": 337, "symmetry": "Bu (⊥ b)", "relative_intensity": 31, "raman_active": false, "kinetic_energy": "Li 77%, S 21%"}, {"frequency_cm-1": 338, "symmetry": "Ag", "relative_intensity": null, "raman_active": true, "kinetic_energy": "Li 76%, S 23%"}, {"frequency_cm-1": 353, "symmetry": "Bu (⊥ b)", "relative_intensity": 10, "raman_active": false, "kinetic_energy": "S 70%, As 23%", "motion": "stretches As–S"}, {"frequency_cm-1": 353, "symmetry": "Au (∥ b)", "relative_intensity": 15, "raman_active": false, "kinetic_energy": "Li 68%, S 25%"}, {"frequency_cm-1": 354, "symmetry": "Bg", "relative_intensity": null, "raman_active": true, "kinetic_energy": "Li 48%, S 42%"}, {"frequency_cm-1": 361, "symmetry": "Bu (⊥ b)", "relative_intensity": 24, "raman_active": false, "kinetic_energy": "S 74%, As 24%", "motion": "stretches As–S"}, {"frequency_cm-1": 366, "symmetry": "Ag", "relative_intensity": null, "raman_active": true, "kinetic_energy": "S 73%, As 23%", "motion": "stretches As–S"}, {"frequency_cm-1": 373, "symmetry": "Au (∥ b)", "relative_intensity": 16, "raman_active": false, "kinetic_energy": "S 67%, As 18%", "motion": "stretches As–S"}, {"frequency_cm-1": 391, "symmetry": "Bg", "relative_intensity": null, "raman_active": true, "kinetic_energy": "S 52%, Li 32%, As 15%", "motion": "stretches As–S"}]}, "ground_state": {"method": "r²SCAN", "program": "our DFT code", "energy_above_hull_meV_per_atom": 25, "magnetic_order": "ferromagnetic", "kind_of_order_is_decided_in_this_method": false}, "notes_on_the_results": {"notes": ["In r²SCAN the gap is under 0.3 eV, so the crystal was relaxed again in PBEsol+U, with a U of 8.8 eV on Eu. These results are for that crystal, and the structure that is given is the one from which it began. The new cell is 2.0% smaller, and its gap on the k-mesh is 1.35 eV.", "The second strongest line, at 252 cm⁻¹, is 87% as strong as the strongest, so a small error could make them change places.", "The Born charges, as means over directions and each element's atoms, are 1.24 for Li, 2.56 for Eu, 2.15 for As and −1.98 for S. A line's dipole needn't follow from the mean Born charges, since their principal values run from 1.01 to 2.77 for As and from −3.15 to −1.14 for S.", "The crystal has no gap in r²SCAN, and a separate run found one of 1.22 eV in HSE06. With divalent europium this gap depends on the code: VASP's is usually about 0.3 eV narrower than our DFT code's.", "The remaining notes are on the crystal's structure and ground state.", "The magnetic order is undecided, since the lowest states are too close to rank with confidence.", "r²SCAN puts europium's filled 4f states too high, which often closes a gap, and then makes its magnetic order unreliable. In that functional the crystal's electrons nearly fill whole bands, so the real one may well be a semiconductor."]}, "run_times": {"this_property": ["Our DFT code, PBEsol+U single point (24 atoms, 24 k-points, spin-polarised): 52 s on 4 vCPUs (Intel Xeon).", "Our DFT code, PBEsol+U single point (24 atoms, 80 k-points, spin-polarised): 40 s on 16 vCPUs (Intel Xeon).", "Our DFT code, PBEsol+U relaxation (24 atoms, 24 k-points, spin-polarised, 8 steps): 15 s on 16 vCPUs (AMD EPYC).", "Our DFT code, PBEsol+U single point with band energies, 3 runs (24 atoms, 80 k-points, spin-polarised): from 19 s (bands at 36 k-points) to 78 s (bands at 40 k-points) on 16 vCPUs, summing to 2.8 min.", "Our DFT code, PBEsol+U DFPT Γ-point phonons, permittivity and Born charges with their ground state (24 atoms, 48 k-points, further k-points of its own for the field's response, spin-polarised): 12 min on 16 vCPUs (Intel Xeon).", "Together these used 4.2 vCPU-hours."]}}